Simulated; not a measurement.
{"formula": "Ta2Te", "space_group": "P4/nmm", "property": "optical response and colour of a metal", "method": {"name": "r²SCAN+rVV10", "program": "dft", "known_error": "In our tests on 21 metals, its reflectance near 633 nm missed the measured one by 4 percentage points in the median, but by 19 to 28 in copper, TiN and AuAl₂, and in an earlier test by 38 in VN."}, "notes": ["The spectrum is that of independent particles, without local fields or spin–orbit coupling. The free electrons' damping isn't calculated, but taken as 0.1 eV. The transitions between bands are smeared by 0.1 eV, and their lifetimes, which would smooth peaks and dips, are left out.", "A reflectance is a flat surface's at normal incidence, and the colour is that of its mirror reflection in daylight. They and ε are means over polarisations. The film is free-standing and has that mean ε, and the sunlight is AM1.5G. The sphere is far smaller than the wavelength, and a value for a range is a mean over photon energy.", "Local fields would change ε most for light polarised perpendicular to its layers.", "The lowest plasmon is taken as the first energy at which ε₁ rises through zero with an ε₂ under 2, or under 5 if that zero is sharp. The strongest peak of energy loss can lie far higher. Over 8 eV ε₁ often grazes zero, so the plasmon can be many eV wide, and another zero could have counted. Its energy hasn't been tested against measurement."], "values": {"unscreened_plasma_energy_of_free_electrons_eV": 2.38, "least_unscreened_plasma_energy_over_polarisations_eV": 1.69, "polarisation_of_plasmon_and_onset": "across c", "lowest_plasmon_eV": 20.66, "interband_onset_eV": null, "reflectance_percent": {"450 nm": 46, "550 nm": 50, "633 nm": 53, "650 nm": 53}, "permittivity_at_633_nm": {"ε1": 7.3, "ε2": 24}, "interband_ε2": {"0.5 eV": 49, "0.75 eV": 32, "1 eV": 33, "1.25 eV": 24, "1.5 eV": 22, "2 eV": 24, "3 eV": 14, "5 eV": 14}, "colour_CIELAB": {"L*": 76, "a*": 2, "b*": 5, "C*": 5}, "sunlight_absorbed_by_an_opaque_piece_percent": 48, "daylight_through_a_10_nm_film_percent": 22, "width_of_hyperbolic_range_eV": 0.0, "absorption_of_a_small_sphere_in_water_um2_per_um3": {"400 to 700 nm": 12, "700 to 1350 nm": 4.6}, "mean_interband_ε2_from_800_to_2500_nm": 30}, "structure": {"origin_choice": 2, "cell": {"a": 3.447, "c": 10.876}, "sites": [["Ta", "2c", 0.25, 0.25, 0.0704], ["Ta", "2c", 0.25, 0.25, 0.7891], ["Te", "2c", 0.25, 0.25, 0.3513]], "relaxed_in": "r²SCAN+rVV10", "starting_structure": "a calculated one, made by putting other elements into a structure from the Materials Project or the Crystallography Open Database and relaxing it with the learned potential PET-OMat"}, "ground_state": {"method": "r²SCAN+rVV10", "program": "dft", "energy_above_hull_meV_per_atom": 2, "magnetic_order": "none"}, "notes_on_the_results": {"notes": ["The free electrons' plasma energy is 2.38 eV (2.7 across c and 1.7 along c). The plasmon is given for light polarised across c, where the crystal conducts best. That polarisation's ε₁ first rises through zero at 0.69 eV, but with an ε₂ of 44 that is too damped to count as a plasmon. The lowest zero that is sharp, or has little loss, is the plasmon at 20.66 eV.", "Up to 8 eV, the mean ε₂ of the transitions between bands has a local peak of 14 at 5.1 eV. For light polarised across c, the ε₂ of the transitions between bands is already over 1 at 0.3 eV, the lowest energy that is looked at, so no onset is given. A clear window, in which it stays under 1 just above the plasmon, is looked for only where the plasmon lies under 5 eV.", "At 633 nm, depending on the polarisation, it reflects 54% across c and 50% along c, a contrast of 5 points by the unrounded values.", "Between 0.5 and 5 eV, a small sphere of it in water absorbs with its most prominent peak at 3.96 eV, where its cross-section for each volume is 32 μm² per μm³ and ε is 0.73 + 10i for the polarisation that absorbs most. The sphere's plasmon needs ε₁ near −3.5 and a small ε₂.", "From 5.29 eV to 5.77 eV, ε₁ is negative for one polarisation and positive for another, and that is the widest of several such stretches. But to count as hyperbolic it has to be larger in size than ε₂ in both, and no such range is 0.05 eV wide. Within that stretch it comes nearest at 5.64 eV, where ε is −2.6 + 13i across c and 2.1 + 14i along c."]}, "run_times": {"this_property": ["r²SCAN+rVV10 single point with independent-particle optics (6 atoms, 486 k-points, 58 empty bands): 5.7 min on 4 vCPUs (AMD EPYC)."]}}